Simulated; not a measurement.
{"formula": "LaZrF7", "space_group": "P2_1", "property": "spin–orbit splittings at the band edges", "method": {"name": "r²SCAN with spin–orbit coupling", "program": "dft", "known_error": "In our tests on 11 semiconductors with no atom heavier than tellurium, r²SCAN's split-off energies were typically 5% under the measured ones (in Carrier and Wei, arXiv:cond-mat/0403409), while its gaps are usually too narrow, and its spin splittings have had only one test against measurement (Sakano et al., arXiv:1205.3005)."}, "notes": ["The bands, and so the gap, were made self-consistent with spin–orbit coupling, with no atom moved.", "Coordinates of k are in the reciprocal axes of the conventional cell.", "The remaining notes are on the crystal's structure and ground state.", "The gap of a halide in r²SCAN is typically 25 to 35% too narrow, by our tests."], "structure": {"cell": {"a": 6.36, "b": 5.91, "c": 8.548, "beta": 102.51}, "sites": [["La", "2a", 0.1581, 0, 0.1877], ["Zr", "2a", 0.3103, 0.0101, 0.7234], ["F", "2a", 0.0711, 0.7832, 0.7127], ["F", "2a", 0.0617, 0.6778, 0.0288], ["F", "2a", 0.1028, 0.2722, 0.7074], ["F", "2a", 0.2636, 1.0009, 0.4834], ["F", "2a", 0.3536, 0.019, 0.9637], ["F", "2a", 0.4579, 0.7449, 0.2696], ["F", "2a", 0.4552, 0.2734, 0.2564]], "relaxed_in": "r²SCAN", "starting_structure": "a calculated one from the Materials Project"}, "values": {"r²SCAN_gap_without_the_coupling_eV": 7.03, "r²SCAN_gap_with_the_coupling_eV": 7.01, "valence_top_at": "near k = (0.5, 0, −0.17)", "conduction_bottom_at": "near k = (0, 0, 0.17)", "valence_spin_splitting_meV": 1, "valence_spin_splitting_coefficient_α_eV_Å": "under 0.05", "conduction_spin_splitting_meV": 6, "conduction_spin_splitting_coefficient_α_eV_Å": "under 0.05"}, "ground_state": {"method": "r²SCAN", "program": "dft", "energy_above_hull_meV_per_atom": 33, "magnetic_order": "none"}, "notes_on_the_results": {"notes": ["Without the coupling, neither edge is a threefold level that lies clear of the other bands, so no split-off energy is given.", "Spins at the valence edge: the band's two branches lie 1.3 meV apart. The edge lies 0.126 Å⁻¹ from the zone-boundary point k = (0.5, 0, 0), where time reversal makes them meet, and under 1 meV higher than the band there. Near that point they have no splitting that is linear in k, or one with a coefficient under 0.05 eV Å. The fit gives about 0.016, which is too small to be resolved here.", "Spins at the conduction edge: the band's two branches lie 5.9 meV apart. The edge lies 0.126 Å⁻¹ from Γ, where time reversal makes them meet, and under 1 meV lower than the band there. Near Γ they have no splitting that is linear in k, or one with a coefficient under 0.05 eV Å. The fit gives about 0.033, which is too small to be resolved here."]}, "run_times": {"this_property": ["r²SCAN+SOC single point with band energies (18 atoms, 36 k-points, with a search for the band edges over many further k-points): 88 s on 16 vCPUs (AMD EPYC)."]}}